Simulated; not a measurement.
{"formula": "Cs5Au2HCl", "space_group": "Cmcm", "property": "Mössbauer parameters", "of": {"nucleus": "197Au"}, "method": {"name": "r²SCAN+rVV10", "program": "dft", "known_error": "Those of linear gold(I) were 11 to 38% too small, and those of square-planar gold(III) up to 1.9 mm/s off, most of all where the measured one is near zero."}, "notes": ["Spin–orbit coupling is left out, which can move the gradients at and beside Au. In our tests it moved some heavy elements' by next to nothing, and Bi's in Bi₂Se₃ by over half.", "Where the asymmetry is near 1, the signs and Vzz's axis say little.", "The line was fitted to shifts from −1.47 to +2.45 mm/s, so one outside that range may be further off."], "structure": {"cell": {"a": 5.59, "b": 19.64, "c": 12.729}, "sites": [["Cs", "4a", 0, 0, 0], ["Cs", "4c", 0, 0.1296, 0.25], ["Cs", "4c", 0, 0.4707, 0.25], ["Cs", "8f", 0, 0.1951, 0.5953], ["Au", "8f", 0, 0.3856, 0.5606], ["H", "4c", 0, 0.9408, 0.25], ["Cl", "4c", 0, 0.2962, 0.25]], "relaxed_in": "r²SCAN+rVV10", "starting_structure": "a calculated one from the Alexandria database"}, "values": {"sites": {"Au": {"isomer_shift_mm_per_s": null, "quadrupole_splitting_mm_per_s": 1.16, "Vzz_1e21_V_per_m2": 9.9, "asymmetry": 0.81, "Vzz_axis": "towards a neighbouring Cs"}}}, "ground_state": {"method": "r²SCAN+rVV10", "program": "dft", "energy_above_hull_meV_per_atom": 63, "magnetic_order": "none"}, "notes_on_the_results": {"notes": ["The parameters are for atoms at rest. Velocities are for the γ ray of 77.3 keV. The splitting has the sign of eQVzz, for the ground level's tabulated quadrupole moment Q of +547 mb (Stone, IAEA, INDC(NDS)-0833, 2021).", "At Au the isomer shift comes out as +7.88 mm/s.", "By Löwdin's projections in the DFT code, Au's d orbitals hold 9.81 electrons, and dxy + dx²−y² − (dxz + dyz)/2 − dz² is 0.00, with z along the axis of Vzz. These counts move charge from anions to cations, so they compare only between sites with like neighbours, and to about 0.03 electron. A positive imbalance makes Vzz more positive, but uneven p orbitals, which aren't counted, often outweigh it.", "The isomer shift is against a source in Pt, from the density at the nucleus by a straight line that is fitted to the measured shifts of 12 sites. It misses those by nearly a fifth of their range, so the shift isn't given as a value.", "The remaining notes are on the crystal's structure and ground state.", "The crystal's relaxation began in space group Cmc2_1 with 18 atoms in the primitive cell, and ended within 0.03 Å of the higher symmetry of space group Cmcm."]}, "run_times": {"this_property": ["r²SCAN+rVV10 single point with electric field gradients (18 atoms, 288 k-points): 6.3 min on 4 vCPUs (Intel Xeon).", "r²SCAN+rVV10 single point with electric field gradients on a coarser k-mesh as a check (18 atoms, 144 k-points): 3.1 min on 4 vCPUs (Intel Xeon).", "r²SCAN+rVV10 single point (18 atoms, 144 k-points): 62 s on 16 vCPUs (Intel Xeon).", "Together these used 54 vCPU-minutes."]}}